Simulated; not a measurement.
{"material": "amorphous Zr₅₃Ta₄₀Lu₇ oxide", "nominal_atomic_percent": {"Lu": 2.21, "O": 68.4, "Ta": 12.64, "Zr": 16.75}, "how_its_cells_were_made": "The learned potential PET-MAD-S 1.6 cooled 6 melts of about 99 atoms (starting temperature 4200 to 4500 K) at 92 to 98 K/ps, with its pressure corrected to DFT's, to 45% of their starting temperature, and then to 300 K in a few ps. VASP, in r²SCAN+rVV10 without spin, then relaxed each glass's atoms and volume at 0 K. Springs kept the hot anions from pairing. So fast a quench leaves more disorder than a real glass has, and the composition may really crystallise or unmix.", "cell": "Number 3 of 6. One cell's values scatter about the glass's.", "atoms_in_the_cell": {"Lu": 2, "O": 67, "Ta": 12, "Zr": 17}, "structure": {"method": "A learned potential's quench, last relaxed in r²SCAN+rVV10 by our DFT code.", "cubic_cell_side_angstrom": 10.722, "positions_angstrom": {"Lu": [[9.63, 7.34, 6.61], [0.45, 0.58, 5.97]], "O": [[3.55, 8.86, 8.26], [1.71, 0.73, 4.33], [10.47, 9.55, 0.85], [9.39, 0.41, 9.35], [7.94, 9.34, 2.49], [10.15, 9.28, 6.03], [9.46, 1.81, 6.69], [0.07, 6.06, 5.3], [1.36, 4.41, 0.18], [9.3, 7.09, 1.86], [0.58, 6.88, 10.43], [4.71, 3.04, 10.15], [5.01, 4.14, 7.71], [6.87, 3.93, 0.66], [10.42, 3.78, 8.11], [2.55, 4.25, 8.64], [6.31, 9.26, 8.53], [7.3, 9.23, 5.46], [4.92, 7.91, 6.27], [4.41, 5.16, 0.85], [8.37, 4.51, 5.48], [4.63, 10.59, 5.97], [2.59, 4.81, 6.14], [10.46, 3.51, 4.53], [3.32, 6.85, 9.66], [5.8, 7.68, 3.59], [4.23, 2.91, 5.63], [8.51, 7.22, 4.62], [0.67, 5.91, 2.86], [9.65, 0.61, 4.34], [3.34, 6.37, 3.86], [7.68, 4.23, 8.26], [4.22, 1.48, 3.44], [7.39, 7.78, 10.55], [5.1, 7.93, 1.03], [2.4, 3.77, 3.74], [5.35, 10.06, 2.72], [9.11, 5.39, 10.18], [1.44, 1.11, 9.91], [5.62, 5.47, 5.41], [6.76, 10.34, 0.18], [0.73, 1.88, 1.9], [9.9, 4.36, 1.79], [8.93, 7.96, 8.55], [7.11, 1.06, 3.82], [4.08, 10.32, 10.15], [5.1, 3.97, 3.27], [7.44, 6.48, 6.94], [0.08, 8.51, 3.47], [8.15, 3.35, 3.13], [2.08, 7.82, 2.02], [0.36, 6.11, 8.0], [1.24, 9.29, 9.31], [7.44, 5.72, 2.7], [1.59, 2.45, 6.68], [5.74, 6.36, 9.18], [8.58, 1.3, 1.39], [1.9, 7.78, 6.48], [9.69, 2.83, 10.38], [5.78, 1.65, 1.22], [2.97, 8.87, 4.42], [6.83, 2.58, 5.97], [3.09, 2.8, 1.56], [7.02, 1.42, 8.77], [2.14, 10.5, 7.07], [3.81, 1.46, 8.31], [2.83, 10.3, 1.94]], "Ta": [[6.76, 4.43, 6.58], [6.82, 0.18, 2.07], [3.29, 3.07, 7.34], [6.52, 7.54, 5.33], [0.25, 7.8, 1.41], [3.45, 9.13, 6.26], [8.45, 3.23, 1.26], [4.89, 3.47, 1.45], [2.49, 1.17, 2.75], [0.09, 4.94, 9.64], [2.55, 10.65, 8.98], [3.83, 4.7, 4.54]], "Zr": [[9.09, 9.41, 4.28], [7.75, 6.34, 9.07], [8.64, 2.34, 4.8], [8.0, 9.56, 9.42], [4.25, 4.99, 9.55], [10.52, 0.81, 0.35], [7.15, 7.44, 1.91], [1.78, 7.54, 8.62], [1.19, 3.98, 2.11], [3.92, 8.56, 2.55], [5.38, 1.34, 4.95], [1.49, 7.28, 4.29], [9.24, 5.4, 3.59], [8.82, 2.31, 8.51], [5.02, 8.25, 9.74], [5.43, 1.18, 9.88], [0.57, 4.25, 6.23]]}}, "density": {"method": "The volume that VASP's r²SCAN+rVV10 gave after the learned potential's quench.", "known_error": "It was 4% from the measured density (root mean square) in 45 oxide glasses and dense films.", "g_per_cm3": 6.93}, "thermal_conductivity": {"method": "Calculated by the harmonic theory of Allen and Feldman, in r²SCAN+rVV10 without spin, by our plane-wave PAW DFT code. That relaxed the cell's atoms again at its volume, to 0.003 eV/Å, and found its force constants by perturbation theory, at 500 eV and Γ. They were interpolated to 4×4×4 wavevectors, with the long-ranged forces of the Born charges. A mode's diffusivity sums its couplings to the others by the heat flux, and we gave that sum's delta function a Gaussian's standard deviation of 1.1 meV, which is four spacings of the lower half of the modes. The modes have Bose–Einstein statistics, and the structure is frozen at every temperature. Anharmonicity, the long free paths of sound waves, any electrons' heat and a film's interfaces are left out.", "known_error": "It usually reads low, and it failed its check on films. For about 55 bulk oxide glasses at room temperature, it gave a median 0.8 of the measured value, and 0.65 to 1.1 for eight in ten. About a quarter of those were measured as diffusivities, which we multiplied by our own heat capacities. For 19 oxide and nitride films the median was 0.8 too, but that range was 0.5 to 1.6, and it predicted the changes between one laboratory's films no better than assuming none. In–Zn and In–Ga–Zn oxides read 0.45 to 0.75, and no oxide of Hf or Zr could be checked. Other temperatures are nearly unchecked, and the cold values can be much lower still, as Si₃N₄'s was at 100 K.", "at_300_k_w_per_m_k": 0.876, "along_x_y_and_z_at_300_k_w_per_m_k": [0.923, 0.87, 0.835], "by_temperature_w_per_m_k": {"100 K": 0.432, "150 K": 0.601, "200 K": 0.725, "250 K": 0.813, "300 K": 0.876, "400 K": 0.955, "500 K": 0.999, "600 K": 1.03}}, "dielectric_response": {"method": "Perturbation theory in r²SCAN+rVV10 by our DFT code, on a shifted 2×2×2 mesh, with the ions' part from the harmonic modes at Γ. One soft mode can dominate that part in a cell.", "known_error": "These weren't themselves checked against measurements. In 356 oxide cells both constants were a median 2% above those of a method in VASP, whose static constant erred by about 25% against measured oxides. That one was 1.6 to 1.8 times too high for five of nine films with much La or Zr, and only 0.4 to 0.6 of the four highest measured constants, those of Nb₂O₅, SrTa₂O₆, LaLuO₃ and a bismuth borate.", "electronic_dielectric_constant": 4.63, "static_dielectric_constant": 24.1, "mean_born_charges_e": {"Lu": 3.97, "O": -2.55, "Ta": 6.08, "Zr": 5.3}}, "run_times": ["r²SCAN+rVV10 relaxation, perturbation theory with a field and Allen–Feldman sums in our DFT code (98 atoms): 649 s on 16 vCPUs (AMD EPYC)."]}